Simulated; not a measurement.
{"formula": "Y4Fe4Al", "space_group": "C2/m", "property": "relaxed structure and formation energy", "method": {"name": "r²SCAN", "program": "dft", "known_error": "On magnetic metals in our tests, it missed measured formation enthalpies by 0.08 eV per atom and volumes by 2% on average. Its competing phases and elements may have used any of our builds. Put on one zero, their energies agreed within 0.13 meV per atom in nine of ten, but about one magnetic run in fifty ended in another state."}, "notes": ["A learned potential took the relaxation's first steps, and DFT finished it. No distortion of lower symmetry was looked for, except any that an order of spins or orbitals brings, so the crystal may be unstable against one.", "The hull is built from a list of measured and predicted phases of these elements, in the same method. Most of those were relaxed by a learned potential and then loosely by DFT, which in a few left the potential's cell as it was.", "In our tests the cohesive energies of 22 transition metals missed by 0.4 eV per atom on average, and a compound carries its elements' errors in proportion.", "The states at the Fermi level are averaged over about 0.1 eV.", "A label such as Y1 counts that element's sites, in the structure's order.", "The formation energy is relative to hcp Y (ferromagnetic in r²SCAN, unlike the real metal; the moments lower that metal by about 40 meV per Y atom), ferromagnetic bcc Fe and fcc Al.", "Our list of phases has no other structure of this formula, so none was compared.", "r²SCAN puts the magnetic metals Cr, Fe and Co too low in energy beside many of their compounds, so one that has been made can seem unstable, most of all where that element is among its competing phases. In our tests, the formation energies of CoSb, Co₂P, Zr₂Co, HfCo₂, FeGe, FeSi and Cr₃Si lay about 0.1 to 0.2 eV per atom above measured ones, but those of Pt's alloys with Cr or Fe (CrPt₃, FePt, FePt₃ and Fe₃Pt) lay about as far below.", "r²SCAN can give a metal moments that are too large, or that the real one lacks, and can choose the wrong order."], "values": {"formation_energy_eV_per_atom": 0.002, "energy_above_hull_meV_per_atom": 124, "cohesive_energy_eV_per_atom": 4.3, "band_gap_eV": 0.0, "states_at_fermi_level_per_eV_per_atom": 0.52, "unenhanced_sommerfeld_coefficient_mJ_per_K2_per_mol_of_atoms": 1.22, "density_g_per_cm3": 5.33, "volume_Å3_per_atom": 20.97, "magnetic_order": "antiferromagnetic", "kind_of_order_is_decided_in_this_method": true, "net_moment_μB_per_formula_unit": 0.0, "dimensions_of_bonding": 3, "is_polar": false, "nearest_neighbours_Å": {"Fe–Fe": 2.33, "Fe–Al": 2.53, "Y–Fe": 2.96}, "neighbours": {"Y1": "7 Fe at 3.00 to 3.15 Å, 1 Al at 3.23 Å and 6 Y at 3.55 to 3.69 Å", "Y2": "6 Fe (3 at 2.96, 1 at 3.04 and 2 at 3.09 Å), 3 Al (1 at 3.29 and 2 at 3.39 Å) and 5 Y (2 at 3.50, 1 at 3.55 and 2 at 3.63 Å)", "Fe1": "2 Fe at 2.33 and 2.46 Å (116° apart) and 7 Y at 2.96 to 3.15 Å", "Fe2": "2 Fe at 2.46 and 2.81 Å, 2 Al at 2.53 Å and 6 Y (1 at 2.96, 3 at 3.04 and 2 at 3.09 Å)", "Al": "4 Fe at 2.53 Å and 8 Y (2 at 3.23, 2 at 3.29 and 4 at 3.39 Å) [icosahedron]"}, "lowest_mixture_of_other_formulas": [{"formula": "Y6Fe23", "space_group": "Fm-3m", "share_of_atoms": 0.56, "formation_energy_eV_per_atom": -0.017, "structure_is_from": "the Materials Project"}, {"formula": "Y2Al", "space_group": "Pnma", "share_of_atoms": 0.333, "formation_energy_eV_per_atom": -0.336, "structure_is_from": "the Materials Project"}, {"formula": "Y", "share_of_atoms": 0.106}], "energy_above_that_mixture_meV_per_atom": 124}, "structure": {"cell": {"a": 10.561, "b": 4.217, "c": 9.021, "beta": 110.01}, "sites": [["Y", "4i", 0.112, 0, 0.3814], ["Y", "4i", 0.2377, 0, 0.8406], ["Fe", "4i", 0.4102, 0, 0.3809], ["Fe", "4i", 0.4693, 0, 0.1398], ["Al", "2a", 0, 0, 0]], "relaxed_in": "r²SCAN", "before_relaxation": {"source": "a calculated one from the Open Quantum Materials Database", "space_group": "C2/m", "cell": {"a": 10.161, "b": 4.19, "c": 8.79, "beta": 109.59}, "sites": [["Y", "4i", 0.1125, 0, 0.3876], ["Y", "4i", 0.2428, 0, 0.8379], ["Fe", "4i", 0.4182, 0, 0.3805], ["Fe", "4i", 0.4654, 0, 0.1469], ["Al", "2a", 0, 0, 0]]}}, "notes_on_the_results": {"notes": ["The relaxed crystal is itself among the listed phases, one from OQMD."]}, "run_times": {"relaxation_and_ground_state": ["The learned potential PET-OMat, first guess at the structure, which DFT may not use (9 atoms): 9 s on 4 vCPUs (Intel Xeon).", "r²SCAN single point, 2 runs (9 atoms): 12 s (240 k-points, light settings) and 15 s (64 k-points, spin-polarised) on 4 vCPUs (AMD EPYC).", "r²SCAN single point, 32 runs (spin-polarised): from 6 s (9 atoms, 240 k-points, light settings) to 60 s (18 atoms, 288 k-points) on 16 vCPUs (AMD EPYC), summing to 12 min.", "r²SCAN relaxation, 8 runs: from 9 s (9 atoms, 240 k-points, 2 steps) to 66 s (18 atoms, 120 k-points, spin-polarised, 7 steps) on 16 vCPUs (AMD EPYC), summing to 4.9 min.", "r²SCAN single point (9 atoms, 240 k-points, spin-polarised, light settings): 23 s on 16 vCPUs (AMD EPYC).", "r²SCAN single point with band energies (18 atoms, 288 k-points, bands at 198 k-points, spin-polarised): 76 s on 16 vCPUs (AMD EPYC).", "Together these used 5.0 vCPU-hours."]}}